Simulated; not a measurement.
{"series": "A film of polar (Pca2₁) Hf₀.₅Zr₀.₅O₂ (001), 8 cation planes thick, at +2% strain, between two like electrodes", "what_changes": "both electrodes", "about": "These values are gathered from the members' own records, and the series may have further members that aren't given here. A pair of members is compared in the methods that have both. The methods disagree on it if two put it in opposite orders, each by more than any stated margin, and it's otherwise too close to tell if one is within that margin. Signs are counted likewise. A percentage is null where the mean size is within the margin. Agreement between methods doesn't show that they're right.", "quantities": [{"quantity": "the electron barrier at the top electrode, with the polarisation pointing towards it, with HSE06's band edges, in eV", "methods_and_checks": ["Each is a shorted, periodic stack at 0 K, relaxed in r²SCAN+rVV10 in VASP from one domain, with interfaces that the learned potential PET-MAD proposed. The other methods are single points on that structure. The electrodes are strained onto the film, by amounts and in cells that can differ between members. An alloy is one ordered arrangement. A stack with an electrode of pure Fe, Co or Ni has collinear spin, and any other has no spin, even if it's magnetic. A barrier is the distance from the Fermi level to the film's band edge, extrapolated to its outermost cations along the straight line of the electrostatic potential at its middle's atoms, whose slope is the field. In a polar (001) fluorite that line is fitted with a tail from each face, which falls to 31% a plane, so its field is the one that the middle would have without the faces' distortions. The values with HSE06's edges are r²SCAN+rVV10's, moved by HSE06's shift of the edge in the film's bulk, so for one bulk their changes are r²SCAN+rVV10's own. These ideal interfaces miss our marks against measured ones, which are rough, oxidised and full of defects. Our 52 barriers with HSE06's edges are a mean of 0.6 eV (28%) off, counting three that we couldn't calculate as wholly wrong, and their changes between electrodes 0.47 eV (94%), with 71% of signs right. In GaN the Fermi level always came out too near the valence band, by up to 1.2 eV. In our own tests, HSE06 in the whole stack differed from its edges alone by a mean of 0.15 eV, and by up to 0.7 (25%). An electrode twice as thick moved two stacks' barriers by up to 0.07 eV (3%), and Quantum ESPRESSO matched VASP's PBEsol barriers to a mean of 0.01 eV (under 1%). Faces of nearly the same energy can have very different barriers, and the search can miss a lower one. Between HfO₂, Hf₀.₅Zr₀.₅O₂ and ZrO₂ on one electrode, beyond the usual shift between those films, 30% of the barriers differed by over 0.25 eV (14% of their mean), and the worst by 2.5 eV, which can reverse the change on switching. So such a difference may come from the face that was found, and not from the film or electrode."], "members": [{"member": "Mo(110)", "note": "Its cell has 82 Å², with an electrode strained by up to 5%. The film is reconstructed at the face that the polarisation points towards, which can move a barrier by several tenths of an eV.", "HSE06's edges on r²SCAN+rVV10's line-up": 2.01}, {"member": "Ti-ended TiN(111)", "note": "Its cell has 82 Å², with an electrode strained by up to 3%. The film is reconstructed at the face that the polarisation points towards, which can move a barrier by several tenths of an eV. It has doubts on spin, carriers that may spill into the film in r²SCAN+rVV10 and a barrier that electrons in the film probably pin.", "HSE06's edges on r²SCAN+rVV10's line-up": 0.69}, {"member": "W(110)", "note": "Its cell has 82 Å², with an electrode strained by up to 4%.", "HSE06's edges on r²SCAN+rVV10's line-up": 2.48}]}, {"quantity": "the electron barrier at the top electrode, with the polarisation pointing towards it, in eV", "methods_and_checks": ["Each is a shorted, periodic stack at 0 K, relaxed in r²SCAN+rVV10 in VASP from one domain, with interfaces that the learned potential PET-MAD proposed. The other methods are single points on that structure. The electrodes are strained onto the film, by amounts and in cells that can differ between members. An alloy is one ordered arrangement. A stack with an electrode of pure Fe, Co or Ni has collinear spin, and any other has no spin, even if it's magnetic. A barrier is the distance from the Fermi level to the film's band edge, extrapolated to its outermost cations along the straight line of the electrostatic potential at its middle's atoms, whose slope is the field. In a polar (001) fluorite that line is fitted with a tail from each face, which falls to 31% a plane, so its field is the one that the middle would have without the faces' distortions. These ideal interfaces miss our marks against measured ones, which are rough, oxidised and full of defects. Our 52 barriers with HSE06's edges are a mean of 0.6 eV (28%) off, counting three that we couldn't calculate as wholly wrong, and their changes between electrodes 0.47 eV (94%), with 71% of signs right. In GaN the Fermi level always came out too near the valence band, by up to 1.2 eV. In our own tests, HSE06 in the whole stack differed from its edges alone by a mean of 0.15 eV, and by up to 0.7 (25%). An electrode twice as thick moved two stacks' barriers by up to 0.07 eV (3%), and Quantum ESPRESSO matched VASP's PBEsol barriers to a mean of 0.01 eV (under 1%). Faces of nearly the same energy can have very different barriers, and the search can miss a lower one. Between HfO₂, Hf₀.₅Zr₀.₅O₂ and ZrO₂ on one electrode, beyond the usual shift between those films, 30% of the barriers differed by over 0.25 eV (14% of their mean), and the worst by 2.5 eV, which can reverse the change on switching. So such a difference may come from the face that was found, and not from the film or electrode."], "members": [{"member": "Mo(110)", "note": "Its cell has 82 Å², with an electrode strained by up to 5%. The film is reconstructed at the face that the polarisation points towards, which can move a barrier by several tenths of an eV.", "r²SCAN+rVV10": 1.58, "PBEsol": 1.37, "LDA": 1.32, "RPBE": 1.43, "TASK": 1.88}, {"member": "Ti-ended TiN(111)", "note": "Its cell has 82 Å², with an electrode strained by up to 3%. The film is reconstructed at the face that the polarisation points towards, which can move a barrier by several tenths of an eV. It has doubts on spin, carriers that may spill into the film in r²SCAN+rVV10 and a barrier that electrons in the film probably pin.", "r²SCAN+rVV10": 0.26, "PBEsol": 0.27, "LDA": 0.28, "RPBE": 0.24, "TASK": 0.17}, {"member": "W(110)", "note": "Its cell has 82 Å², with an electrode strained by up to 4%.", "r²SCAN+rVV10": 2.05, "PBEsol": 1.78, "LDA": 1.72, "RPBE": 1.84, "TASK": 2.41}], "agreement": {"margin": 0.05, "all methods": {"on_each_member's_sign": {"agree": 3, "disagree": 0}, "on_each_pair's_order": {"agree": 3, "disagree": 0}}, "PBEsol against r²SCAN+rVV10": {"on_each_member's_sign": {"agree": 3, "disagree": 0}, "on_each_pair's_order": {"agree": 3, "disagree": 0}, "mean_difference": -0.157, "mean_absolute_difference_as_percent_of_the_mean_size": 12.6, "mean_absolute_difference_in_changes_between_members_as_percent_of_their_mean_size": 15.6}, "LDA against r²SCAN+rVV10": {"on_each_member's_sign": {"agree": 3, "disagree": 0}, "on_each_pair's_order": {"agree": 3, "disagree": 0}, "mean_difference": -0.19, "mean_absolute_difference_as_percent_of_the_mean_size": 15.7, "mean_absolute_difference_in_changes_between_members_as_percent_of_their_mean_size": 19.6}, "RPBE against r²SCAN+rVV10": {"on_each_member's_sign": {"agree": 3, "disagree": 0}, "on_each_pair's_order": {"agree": 3, "disagree": 0}, "mean_difference": -0.127, "mean_absolute_difference_as_percent_of_the_mean_size": 9.8, "mean_absolute_difference_in_changes_between_members_as_percent_of_their_mean_size": 10.6}, "TASK against r²SCAN+rVV10": {"on_each_member's_sign": {"agree": 3, "disagree": 0}, "on_each_pair's_order": {"agree": 3, "disagree": 0}, "mean_difference": 0.19, "mean_absolute_difference_as_percent_of_the_mean_size": 19.3, "mean_absolute_difference_in_changes_between_members_as_percent_of_their_mean_size": 25.1}}}, {"quantity": "the electron barrier at the top electrode, with the polarisation pointing away from it, with HSE06's band edges, in eV", "methods_and_checks": ["Each is a shorted, periodic stack at 0 K, relaxed in r²SCAN+rVV10 in VASP from one domain, with interfaces that the learned potential PET-MAD proposed. The other methods are single points on that structure. The electrodes are strained onto the film, by amounts and in cells that can differ between members. An alloy is one ordered arrangement. A stack with an electrode of pure Fe, Co or Ni has collinear spin, and any other has no spin, even if it's magnetic. A barrier is the distance from the Fermi level to the film's band edge, extrapolated to its outermost cations along the straight line of the electrostatic potential at its middle's atoms, whose slope is the field. In a polar (001) fluorite that line is fitted with a tail from each face, which falls to 31% a plane, so its field is the one that the middle would have without the faces' distortions. The values with HSE06's edges are r²SCAN+rVV10's, moved by HSE06's shift of the edge in the film's bulk, so for one bulk their changes are r²SCAN+rVV10's own. These ideal interfaces miss our marks against measured ones, which are rough, oxidised and full of defects. Our 52 barriers with HSE06's edges are a mean of 0.6 eV (28%) off, counting three that we couldn't calculate as wholly wrong, and their changes between electrodes 0.47 eV (94%), with 71% of signs right. In GaN the Fermi level always came out too near the valence band, by up to 1.2 eV. In our own tests, HSE06 in the whole stack differed from its edges alone by a mean of 0.15 eV, and by up to 0.7 (25%). An electrode twice as thick moved two stacks' barriers by up to 0.07 eV (3%), and Quantum ESPRESSO matched VASP's PBEsol barriers to a mean of 0.01 eV (under 1%). Faces of nearly the same energy can have very different barriers, and the search can miss a lower one. Between HfO₂, Hf₀.₅Zr₀.₅O₂ and ZrO₂ on one electrode, beyond the usual shift between those films, 30% of the barriers differed by over 0.25 eV (14% of their mean), and the worst by 2.5 eV, which can reverse the change on switching. So such a difference may come from the face that was found, and not from the film or electrode."], "members": [{"member": "Mo(110)", "note": "Its cell has 82 Å², with an electrode strained by up to 5%. The film is reconstructed at the face that the polarisation points towards, which can move a barrier by several tenths of an eV.", "HSE06's edges on r²SCAN+rVV10's line-up": 1.87}, {"member": "Ti-ended TiN(111)", "note": "Its cell has 82 Å², with an electrode strained by up to 3%. The film is reconstructed at the face that the polarisation points towards, which can move a barrier by several tenths of an eV. It has doubts on spin, carriers that may spill into the film in r²SCAN+rVV10 and a barrier that electrons in the film probably pin.", "HSE06's edges on r²SCAN+rVV10's line-up": 1.16}, {"member": "W(110)", "note": "Its cell has 82 Å², with an electrode strained by up to 4%.", "HSE06's edges on r²SCAN+rVV10's line-up": 1.85}]}, {"quantity": "the electron barrier at the top electrode, with the polarisation pointing away from it, in eV", "methods_and_checks": ["Each is a shorted, periodic stack at 0 K, relaxed in r²SCAN+rVV10 in VASP from one domain, with interfaces that the learned potential PET-MAD proposed. The other methods are single points on that structure. The electrodes are strained onto the film, by amounts and in cells that can differ between members. An alloy is one ordered arrangement. A stack with an electrode of pure Fe, Co or Ni has collinear spin, and any other has no spin, even if it's magnetic. A barrier is the distance from the Fermi level to the film's band edge, extrapolated to its outermost cations along the straight line of the electrostatic potential at its middle's atoms, whose slope is the field. In a polar (001) fluorite that line is fitted with a tail from each face, which falls to 31% a plane, so its field is the one that the middle would have without the faces' distortions. These ideal interfaces miss our marks against measured ones, which are rough, oxidised and full of defects. Our 52 barriers with HSE06's edges are a mean of 0.6 eV (28%) off, counting three that we couldn't calculate as wholly wrong, and their changes between electrodes 0.47 eV (94%), with 71% of signs right. In GaN the Fermi level always came out too near the valence band, by up to 1.2 eV. In our own tests, HSE06 in the whole stack differed from its edges alone by a mean of 0.15 eV, and by up to 0.7 (25%). An electrode twice as thick moved two stacks' barriers by up to 0.07 eV (3%), and Quantum ESPRESSO matched VASP's PBEsol barriers to a mean of 0.01 eV (under 1%). Faces of nearly the same energy can have very different barriers, and the search can miss a lower one. Between HfO₂, Hf₀.₅Zr₀.₅O₂ and ZrO₂ on one electrode, beyond the usual shift between those films, 30% of the barriers differed by over 0.25 eV (14% of their mean), and the worst by 2.5 eV, which can reverse the change on switching. So such a difference may come from the face that was found, and not from the film or electrode."], "members": [{"member": "Mo(110)", "note": "Its cell has 82 Å², with an electrode strained by up to 5%. The film is reconstructed at the face that the polarisation points towards, which can move a barrier by several tenths of an eV.", "r²SCAN+rVV10": 1.44, "PBEsol": 1.21, "LDA": 1.17, "RPBE": 1.28, "TASK": 1.75}, {"member": "Ti-ended TiN(111)", "note": "Its cell has 82 Å², with an electrode strained by up to 3%. The film is reconstructed at the face that the polarisation points towards, which can move a barrier by several tenths of an eV. It has doubts on spin, carriers that may spill into the film in r²SCAN+rVV10 and a barrier that electrons in the film probably pin.", "r²SCAN+rVV10": 0.73, "PBEsol": 0.63, "LDA": 0.59, "RPBE": 0.65, "TASK": 0.92}, {"member": "W(110)", "note": "Its cell has 82 Å², with an electrode strained by up to 4%.", "r²SCAN+rVV10": 1.42, "PBEsol": 1.18, "LDA": 1.13, "RPBE": 1.23, "TASK": 1.74}], "agreement": {"margin": 0.05, "all methods": {"on_each_member's_sign": {"agree": 3, "disagree": 0}, "on_each_pair's_order": {"agree": 2, "disagree": 0, "too_close_to_tell": 1}}, "PBEsol against r²SCAN+rVV10": {"on_each_member's_sign": {"agree": 3, "disagree": 0}, "on_each_pair's_order": {"agree": 2, "disagree": 0, "too_close_to_tell": 1}, "mean_difference": -0.19, "mean_absolute_difference_as_percent_of_the_mean_size": 15.9, "mean_absolute_difference_in_changes_between_members_as_percent_of_their_mean_size": 19.7}, "LDA against r²SCAN+rVV10": {"on_each_member's_sign": {"agree": 3, "disagree": 0}, "on_each_pair's_order": {"agree": 2, "disagree": 0, "too_close_to_tell": 1}, "mean_difference": -0.233, "mean_absolute_difference_as_percent_of_the_mean_size": 19.5, "mean_absolute_difference_in_changes_between_members_as_percent_of_their_mean_size": 21.1}, "RPBE against r²SCAN+rVV10": {"on_each_member's_sign": {"agree": 3, "disagree": 0}, "on_each_pair's_order": {"agree": 2, "disagree": 0, "too_close_to_tell": 1}, "mean_difference": -0.143, "mean_absolute_difference_as_percent_of_the_mean_size": 12.0, "mean_absolute_difference_in_changes_between_members_as_percent_of_their_mean_size": 15.5}, "TASK against r²SCAN+rVV10": {"on_each_member's_sign": {"agree": 3, "disagree": 0}, "on_each_pair's_order": {"agree": 2, "disagree": 0, "too_close_to_tell": 1}, "mean_difference": 0.273, "mean_absolute_difference_as_percent_of_the_mean_size": 22.8, "mean_absolute_difference_in_changes_between_members_as_percent_of_their_mean_size": 18.3}}}, {"quantity": "the upward polarisation in the film's middle, as a share of the bulk's at the same strain, after relaxing from the upward state", "methods_and_checks": ["Each is a shorted, periodic stack at 0 K, relaxed in r²SCAN+rVV10 in VASP from one domain, with interfaces that the learned potential PET-MAD proposed. The other methods are single points on that structure. The electrodes are strained onto the film, by amounts and in cells that can differ between members. An alloy is one ordered arrangement. A stack with an electrode of pure Fe, Co or Ni has collinear spin, and any other has no spin, even if it's magnetic. The barriers' changes on switching also miss our mark. Eight are a mean of 0.7 eV (130%) from measured ones, which is worse than guessing no change. SrRuO₃'s screening length on BaTiO₃ is 2.1 and 3.4 times two measured ones. An electrode twice as thick moved two stacks' changes by 0.05 eV (14 and 10%). Faces of nearly the same energy can have very different barriers, and the search can miss a lower one. Between HfO₂, Hf₀.₅Zr₀.₅O₂ and ZrO₂ on one electrode, beyond the usual shift between those films, 30% of the barriers differed by over 0.25 eV (14% of their mean), and the worst by 2.5 eV, which can reverse the change on switching. So such a difference may come from the face that was found, and not from the film or electrode."], "members": [{"member": "Mo(110)", "note": "Its cell has 82 Å², with an electrode strained by up to 5%. The film is reconstructed at the face that the polarisation points towards, which can move a barrier by several tenths of an eV.", "r²SCAN+rVV10": 1.02}, {"member": "Ti-ended TiN(111)", "note": "Its cell has 82 Å², with an electrode strained by up to 3%. The film is reconstructed at the face that the polarisation points towards, which can move a barrier by several tenths of an eV. It has doubts on spin, carriers that may spill into the film in r²SCAN+rVV10 and a barrier that electrons in the film probably pin.", "r²SCAN+rVV10": 0.88}, {"member": "W(110)", "note": "Its cell has 82 Å², with an electrode strained by up to 4%.", "r²SCAN+rVV10": 1.14}]}, {"quantity": "the top electrode's electron barrier with the polarisation pointing away from it, less that with it pointing towards it, in eV", "methods_and_checks": ["Each is a shorted, periodic stack at 0 K, relaxed in r²SCAN+rVV10 in VASP from one domain, with interfaces that the learned potential PET-MAD proposed. The other methods are single points on that structure. The electrodes are strained onto the film, by amounts and in cells that can differ between members. An alloy is one ordered arrangement. A stack with an electrode of pure Fe, Co or Ni has collinear spin, and any other has no spin, even if it's magnetic. A barrier is the distance from the Fermi level to the film's band edge, extrapolated to its outermost cations along the straight line of the electrostatic potential at its middle's atoms, whose slope is the field. In a polar (001) fluorite that line is fitted with a tail from each face, which falls to 31% a plane, so its field is the one that the middle would have without the faces' distortions. A cubic electrode on a perovskite starts from one registry in both polarities, and otherwise each polarity has its own lowest interfaces. A change in their bonding can outweigh the imperfect screening, and reverse the sign. The barriers' changes on switching also miss our mark. Eight are a mean of 0.7 eV (130%) from measured ones, which is worse than guessing no change. SrRuO₃'s screening length on BaTiO₃ is 2.1 and 3.4 times two measured ones. An electrode twice as thick moved two stacks' changes by 0.05 eV (14 and 10%). Faces of nearly the same energy can have very different barriers, and the search can miss a lower one. Between HfO₂, Hf₀.₅Zr₀.₅O₂ and ZrO₂ on one electrode, beyond the usual shift between those films, 30% of the barriers differed by over 0.25 eV (14% of their mean), and the worst by 2.5 eV, which can reverse the change on switching. So such a difference may come from the face that was found, and not from the film or electrode."], "members": [{"member": "Mo(110)", "note": "Its cell has 82 Å², with an electrode strained by up to 5%. The film is reconstructed at the face that the polarisation points towards, which can move a barrier by several tenths of an eV.", "r²SCAN+rVV10": -0.14, "PBEsol": -0.15, "LDA": -0.15, "RPBE": -0.15, "TASK": -0.13}, {"member": "Ti-ended TiN(111)", "note": "Its cell has 82 Å², with an electrode strained by up to 3%. The film is reconstructed at the face that the polarisation points towards, which can move a barrier by several tenths of an eV. It has doubts on spin, carriers that may spill into the film in r²SCAN+rVV10 and a barrier that electrons in the film probably pin.", "r²SCAN+rVV10": 0.47, "PBEsol": 0.36, "LDA": 0.31, "RPBE": 0.41, "TASK": 0.75}, {"member": "W(110)", "note": "Its cell has 82 Å², with an electrode strained by up to 4%.", "r²SCAN+rVV10": -0.63, "PBEsol": -0.6, "LDA": -0.59, "RPBE": -0.61, "TASK": -0.68}], "agreement": {"margin": 0.05, "all methods": {"on_each_member's_sign": {"agree": 3, "disagree": 0}, "on_each_pair's_order": {"agree": 3, "disagree": 0}}, "PBEsol against r²SCAN+rVV10": {"on_each_member's_sign": {"agree": 3, "disagree": 0}, "on_each_pair's_order": {"agree": 3, "disagree": 0}, "mean_difference": -0.03, "mean_absolute_difference_as_percent_of_the_mean_size": 12.1, "mean_absolute_difference_in_changes_between_members_as_percent_of_their_mean_size": 12.7}, "LDA against r²SCAN+rVV10": {"on_each_member's_sign": {"agree": 3, "disagree": 0}, "on_each_pair's_order": {"agree": 3, "disagree": 0}, "mean_difference": -0.0433, "mean_absolute_difference_as_percent_of_the_mean_size": 16.9, "mean_absolute_difference_in_changes_between_members_as_percent_of_their_mean_size": 18.2}, "RPBE against r²SCAN+rVV10": {"on_each_member's_sign": {"agree": 3, "disagree": 0}, "on_each_pair's_order": {"agree": 3, "disagree": 0}, "mean_difference": -0.0167, "mean_absolute_difference_as_percent_of_the_mean_size": 7.3, "mean_absolute_difference_in_changes_between_members_as_percent_of_their_mean_size": 7.3}, "TASK against r²SCAN+rVV10": {"on_each_member's_sign": {"agree": 3, "disagree": 0}, "on_each_pair's_order": {"agree": 3, "disagree": 0}, "mean_difference": 0.08, "mean_absolute_difference_as_percent_of_the_mean_size": 27.4, "mean_absolute_difference_in_changes_between_members_as_percent_of_their_mean_size": 30.0}}}, {"quantity": "the top electrode's effective screening length, in Å", "methods_and_checks": ["Each is a shorted, periodic stack at 0 K, relaxed in r²SCAN+rVV10 in VASP from one domain, with interfaces that the learned potential PET-MAD proposed. The other methods are single points on that structure. The electrodes are strained onto the film, by amounts and in cells that can differ between members. An alloy is one ordered arrangement. A stack with an electrode of pure Fe, Co or Ni has collinear spin, and any other has no spin, even if it's magnetic. A barrier is the distance from the Fermi level to the film's band edge, extrapolated to its outermost cations along the straight line of the electrostatic potential at its middle's atoms, whose slope is the field. In a polar (001) fluorite that line is fitted with a tail from each face, which falls to 31% a plane, so its field is the one that the middle would have without the faces' distortions. The effective screening length is ε₀ times the barrier's change on switching, over the displacement field's. A cubic electrode on a perovskite starts from one registry in both polarities, and otherwise each polarity has its own lowest interfaces. A change in their bonding can outweigh the imperfect screening, and reverse the sign. The barriers' changes on switching also miss our mark. Eight are a mean of 0.7 eV (130%) from measured ones, which is worse than guessing no change. SrRuO₃'s screening length on BaTiO₃ is 2.1 and 3.4 times two measured ones. An electrode twice as thick moved two stacks' changes by 0.05 eV (14 and 10%). Faces of nearly the same energy can have very different barriers, and the search can miss a lower one. Between HfO₂, Hf₀.₅Zr₀.₅O₂ and ZrO₂ on one electrode, beyond the usual shift between those films, 30% of the barriers differed by over 0.25 eV (14% of their mean), and the worst by 2.5 eV, which can reverse the change on switching. So such a difference may come from the face that was found, and not from the film or electrode."], "members": [{"member": "Mo(110)", "note": "Its cell has 82 Å², with an electrode strained by up to 5%. The film is reconstructed at the face that the polarisation points towards, which can move a barrier by several tenths of an eV.", "r²SCAN+rVV10": -0.012}, {"member": "Ti-ended TiN(111)", "note": "Its cell has 82 Å², with an electrode strained by up to 3%. The film is reconstructed at the face that the polarisation points towards, which can move a barrier by several tenths of an eV. It has doubts on spin, carriers that may spill into the film in r²SCAN+rVV10 and a barrier that electrons in the film probably pin.", "r²SCAN+rVV10": 0.052}, {"member": "W(110)", "note": "Its cell has 82 Å², with an electrode strained by up to 4%.", "r²SCAN+rVV10": -0.05}]}, {"quantity": "the field along the polarisation, in MV/cm", "methods_and_checks": ["Each is a shorted, periodic stack at 0 K, relaxed in r²SCAN+rVV10 in VASP from one domain, with interfaces that the learned potential PET-MAD proposed. The other methods are single points on that structure. The electrodes are strained onto the film, by amounts and in cells that can differ between members. An alloy is one ordered arrangement. A stack with an electrode of pure Fe, Co or Ni has collinear spin, and any other has no spin, even if it's magnetic. A barrier is the distance from the Fermi level to the film's band edge, extrapolated to its outermost cations along the straight line of the electrostatic potential at its middle's atoms, whose slope is the field. In a polar (001) fluorite that line is fitted with a tail from each face, which falls to 31% a plane, so its field is the one that the middle would have without the faces' distortions. A cubic electrode on a perovskite starts from one registry in both polarities, and otherwise each polarity has its own lowest interfaces. A change in their bonding can outweigh the imperfect screening, and reverse the sign. The barriers' changes on switching also miss our mark. Eight are a mean of 0.7 eV (130%) from measured ones, which is worse than guessing no change. SrRuO₃'s screening length on BaTiO₃ is 2.1 and 3.4 times two measured ones. An electrode twice as thick moved two stacks' changes by 0.05 eV (14 and 10%). Faces of nearly the same energy can have very different barriers, and the search can miss a lower one. Between HfO₂, Hf₀.₅Zr₀.₅O₂ and ZrO₂ on one electrode, beyond the usual shift between those films, 30% of the barriers differed by over 0.25 eV (14% of their mean), and the worst by 2.5 eV, which can reverse the change on switching. So such a difference may come from the face that was found, and not from the film or electrode."], "members": [{"member": "Mo(110)", "note": "Its cell has 82 Å², with an electrode strained by up to 5%. The film is reconstructed at the face that the polarisation points towards, which can move a barrier by several tenths of an eV.", "r²SCAN+rVV10": 0.78, "PBEsol": 0.88, "LDA": 0.86, "RPBE": 0.86, "TASK": 0.77}, {"member": "Ti-ended TiN(111)", "note": "Its cell has 82 Å², with an electrode strained by up to 3%. The film is reconstructed at the face that the polarisation points towards, which can move a barrier by several tenths of an eV. It has doubts on spin, carriers that may spill into the film in r²SCAN+rVV10 and a barrier that electrons in the film probably pin.", "r²SCAN+rVV10": -2.75, "PBEsol": -2.06, "LDA": -1.81, "RPBE": -2.35, "TASK": -4.34}, {"member": "W(110)", "note": "Its cell has 82 Å², with an electrode strained by up to 4%.", "r²SCAN+rVV10": 3.64, "PBEsol": 3.45, "LDA": 3.39, "RPBE": 3.51, "TASK": 3.91}], "agreement": {"margin": 0.3, "all methods": {"on_each_member's_sign": {"agree": 3, "disagree": 0}, "on_each_pair's_order": {"agree": 3, "disagree": 0}}, "PBEsol against r²SCAN+rVV10": {"on_each_member's_sign": {"agree": 3, "disagree": 0}, "on_each_pair's_order": {"agree": 3, "disagree": 0}, "mean_difference": 0.2, "mean_absolute_difference_as_percent_of_the_mean_size": 13.7, "mean_absolute_difference_in_changes_between_members_as_percent_of_their_mean_size": 13.8}, "LDA against r²SCAN+rVV10": {"on_each_member's_sign": {"agree": 3, "disagree": 0}, "on_each_pair's_order": {"agree": 3, "disagree": 0}, "mean_difference": 0.257, "mean_absolute_difference_as_percent_of_the_mean_size": 17.7, "mean_absolute_difference_in_changes_between_members_as_percent_of_their_mean_size": 18.6}, "RPBE against r²SCAN+rVV10": {"on_each_member's_sign": {"agree": 3, "disagree": 0}, "on_each_pair's_order": {"agree": 3, "disagree": 0}, "mean_difference": 0.117, "mean_absolute_difference_as_percent_of_the_mean_size": 8.5, "mean_absolute_difference_in_changes_between_members_as_percent_of_their_mean_size": 8.3}, "TASK against r²SCAN+rVV10": {"on_each_member's_sign": {"agree": 3, "disagree": 0}, "on_each_pair's_order": {"agree": 3, "disagree": 0}, "mean_difference": -0.443, "mean_absolute_difference_as_percent_of_the_mean_size": 26.1, "mean_absolute_difference_in_changes_between_members_as_percent_of_their_mean_size": 29.1}}}]}